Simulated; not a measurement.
{"formula": "La9Ga4", "space_group": "I4/m", "property": "orbital make-up of the electronic states", "method": {"name": "r²SCAN, with Löwdin's projections of the states", "program": "our DFT code", "known_error": "In our tests on 61 crystals, our DFT code and VASP agreed within 0.05 eV on a centre and 1 point on a share nine times in ten, but another choice of orbitals often changes a share by 10 to 60% of itself, and typically moves a centre by 0.1 eV, or by 0.3 for an early metal's d and 0.7 for a metal's p."}, "notes": ["Our DFT code projects the states on free atoms' orbitals, made orthogonal by Löwdin's method, and our own script averages over energy, so counts and shares are approximate.", "A shell's centre is the mean energy of the middle 80% of its filled states, over all its element's atoms, and its marks are the means around their 10% and 90% points. Its count includes its share of the bonds, so a formally empty shell has one too.", "Energies are from the Fermi level, and states are counted down to −12 eV, or −17 for La 5d, Ga 4s and Ga 4p. A shell may have gaps between its marks, so its centre is a mean and needn't be a level. Weight in a distant band can pull a mark far out, and the centre too.", "Densities of states are of both spins, and are converged to about 5%, except beside narrow peaks and in dips. Those at the Fermi level are averaged over about 0.1 eV, so beside a steep edge they take in its tail.", "The rest of the states lies in shells that aren't named, such as most elements' outer s, or in no orbital, as between the atoms. Most metals' empty p shells aren't projected on, so their neighbours' counts and shares take in part of that weight.", "The d shell of La is wide enough to take in part of the neighbours' states, so its weight in the filled states and at the Fermi level can be too high.", "The f shell of La is empty in the free atom, so its count is mixed in from other states, and its weight in the filled states and at the Fermi level depends much on the projection."], "structure": {"cell": {"a": 12.419, "c": 5.197}, "sites": [["La", "2a", 0, 0, 0], ["La", "8h", 0.1004, 0.3618, 0], ["La", "8h", 0.3103, 0.6115, 0], ["Ga", "8h", 0.1103, 0.7702, 0]], "relaxed_in": "r²SCAN", "starting_structure": "a calculated one, made by putting other elements into a structure from the Materials Project or the Crystallography Open Database and relaxing it with the learned potential PET-OMat"}, "values": {"filled_shells": {"La 5d": {"electrons_per_atom": 2.2, "centre_eV": -1.32, "lower_mark_eV": -4.2, "upper_mark_eV": -0.2}, "La 4f": {"electrons_per_atom": 0.1, "centre_eV": -0.86, "lower_mark_eV": -2.8, "upper_mark_eV": -0.1}, "Ga 4s": {"electrons_per_atom": 1.2, "centre_eV": -5.86, "lower_mark_eV": -6.2, "upper_mark_eV": -5.1}, "Ga 4p": {"electrons_per_atom": 2.1, "centre_eV": -1.4, "lower_mark_eV": -2.2, "upper_mark_eV": -0.5}}, "states_at_the_fermi_level_per_eV_per_atom": 0.87, "mean_states_per_eV_per_atom_in_ranges_from_the_fermi_level": {"−1.5 to 0 eV": 0.98, "−0.3 to 0 eV": 0.9, "0 to 0.3 eV": 0.85, "0 to 1.5 eV": 1.38}, "shares_at_the_fermi_level_percent": {"La 5d": 72, "Ga 4p": 10, "La 4f": 9, "Ga 4s": 1, "the rest": 8}, "states_at_the_fermi_level_per_eV_per_atom_of_its_element": {"La 5d": 0.91, "La 4f": 0.11, "Ga 4s": 0.024, "Ga 4p": 0.29}}, "ground_state": {"method": "r²SCAN", "program": "our DFT code", "energy_above_hull_meV_per_atom": 4, "magnetic_order": "none"}, "notes_on_the_results": {"notes": ["Within 1.5 eV of the Fermi level the density of states, per eV and atom and averaged over about 0.1 eV, is highest (2.17) at the upper end of that range. Within 1.5 eV of the Fermi level it is lowest (0.74) at −0.50 eV."]}, "run_times": {"this_property": ["Our DFT code, r²SCAN single point with density of states (13 atoms, 8×8×8 k-mesh, 14×14×14 k-mesh for the density of states): 2.1 min on 16 vCPUs (AMD EPYC)."]}}